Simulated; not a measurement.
{"formula": "Ba8Sb4OF2", "space_group": "I4/mmm", "property": "electronic permittivity and Born charges", "method": {"name": "HSE06 perturbation theory, with the ions held, on the structure from r²SCAN+rVV10", "program": "dft", "known_error": "In our tests of HSE06 on 19 crystals without moments, the electronic permittivity was typically 2% from the measured one, and at worst 35% too low."}, "notes": ["The indices and the reflectance, at normal incidence, hold well below the gap and above the vibrations, and the polarisability is by Clausius and Mossotti's relation. A single permittivity is a mean over directions, and the single index and the reflectance follow from the mean electronic permittivity. The principal indices are listed lowest first, and the birefringence is their spread.", "Tensors have x along a and y in the plane of a and b, and a Born tensor is that of the atom at its site's listed position, with a row for each direction of the field. An element's sites are numbered in the structure's order.", "The values leave out spin–orbit coupling.", "The remaining notes are on the crystal's structure and ground state.", "Without spin–orbit coupling, a narrow gap in r²SCAN+rVV10 of a compound of Sb, Te, Hg or Tl can be too wide as well as too narrow.", "With spin–orbit coupling a gap in r²SCAN+rVV10 is usually too narrow, so it needn't be nearer the real one than the gap without."], "caution": "Some of these results are doubtful; see the notes after them.", "structure": {"cell": {"a": 5.191, "c": 37.855}, "sites": [["Ba", "4c", 0, 0.5, 0], ["Ba", "4d", 0, 0.5, 0.25], ["Ba", "4e", 0, 0, 0.0841], ["Ba", "4e", 0, 0, 0.3411], ["Sb", "4e", 0, 0, 0.179], ["Sb", "4e", 0, 0, 0.4333], ["O", "2a", 0, 0, 0], ["F", "4e", 0, 0, 0.2718]], "relaxed_in": "r²SCAN+rVV10", "starting_structure": "a calculated one, made by putting other elements into a structure from the Materials Project or the Crystallography Open Database and relaxing it with the learned potential PET-OMat"}, "values": {"electronic_permittivity": 7.14, "refractive_index": 2.67, "principal_refractive_indices": [2.595, 2.71, 2.71], "birefringence": 0.115, "reflectance_below_the_gap": 0.207, "electronic_polarisability_Å3_per_formula_unit": 81.8, "electronic_permittivity_tensor": [[7.34, 0, 0], [0, 7.34, 0], [0, 0, 6.73]], "born_charges_e": [{"site": "Ba1", "mean": 2.5, "tensor": [[2.69, 0, 0], [0, 2.72, 0], [0, 0, 2.1]]}, {"site": "Ba2", "mean": 2.67, "tensor": [[2.54, 0, 0], [0, 2.54, 0], [0, 0, 2.93]]}, {"site": "Ba3", "mean": 2.53, "tensor": [[2.6, 0, 0], [0, 2.6, 0], [0, 0, 2.39]]}, {"site": "Ba4", "mean": 2.61, "tensor": [[2.65, 0, 0], [0, 2.65, 0], [0, 0, 2.52]]}, {"site": "Sb1", "mean": -3.2, "tensor": [[-3.2, 0, 0], [0, -3.2, 0], [0, 0, -3.21]]}, {"site": "Sb2", "mean": -3.45, "tensor": [[-3.56, 0, 0], [0, -3.56, 0], [0, 0, -3.23]]}, {"site": "O", "mean": -3.1, "tensor": [[-3.5, 0, 0], [0, -3.5, 0], [0, 0, -2.29]]}, {"site": "F", "mean": -2.1, "tensor": [[-1.97, 0, 0], [0, -1.97, 0], [0, 0, -2.35]]}]}, "ground_state": {"method": "r²SCAN+rVV10", "program": "dft", "energy_above_hull_meV_per_atom": 7, "magnetic_order": "none"}, "notes_on_the_results": {"notes": ["Those differ slightly, which adds to the error of any difference between the runs, and can by itself fail a check.", "The field's k-mesh was a little too coarse. So HSE06's response is corrected by two thirds of the change that r²SCAN shows from that mesh to a converged one, since HSE06's electronic permittivity changed by about that share in our tests. Uncorrected, the mean electronic permittivity is 6.94.", "Where the gap without exact exchange is narrow or closed, as it is here, HSE06's electronic permittivity can be far off.", "The structure's stability wasn't tested in HSE06. In r²SCAN+rVV10 a vibration at Γ is imaginary, at 88i cm⁻¹."]}, "run_times": {"this_property": ["HSE06 single point (15 atoms, 25 k-points): 33 s on 16 vCPUs (Intel Xeon).", "HSE06 DFPT permittivity and Born charges with their ground state (15 atoms, 25 k-points): 35 min on 32 vCPUs (Intel Xeon).", "r²SCAN DFPT permittivity and Born charges with their ground state (15 atoms, 25 k-points): 2.4 min on 16 vCPUs (Intel Xeon).", "r²SCAN DFPT permittivity and Born charges with their ground state (15 atoms, 81 k-points, further k-points of its own for the field's response): 88 s on 16 vCPUs (AMD EPYC).", "Together these used 20 vCPU-hours."]}}